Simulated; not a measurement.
{"formula": "C22H24N4O4Zn", "space_group": "P-1", "property": "electric field gradients and quadrupole couplings", "method": {"name": "r²SCAN+rVV10", "program": "dft", "known_error": "In our tests on 74 crystals, 83 quadrupole couplings of various elements lay typically 10% from the measured ones, and within 25% four times in five, though small ones can be far off."}, "notes": ["The gradients are for atoms at rest. Vzz is the tensor's principal value of largest size. A coupling is the size of eQVzz/h, for the isotope's tabulated quadrupole moment Q (Stone, IAEA, INDC(NDS)-0833, 2021). A site's number counts its element's sites in the structure's order.", "Our tests had no ²H, and no ¹⁴N in a molecule. Where water or a CH₃, NH₃ or NH₄ group turns, a measured coupling is an average, and can be far smaller.", "The remaining notes are on the crystal's structure and ground state.", "The gap in r²SCAN+rVV10 is typically 20 to 30% too narrow, by our tests."], "caution": "Some of these results are doubtful; see the notes after them.", "structure": {"cell": {"a": 6.21, "b": 9.044, "c": 10.099, "alpha": 86.32, "beta": 70.27, "gamma": 87.69}, "sites": [["N", "2i", 0.0613, 0.5457, 0.443], ["N", "2i", 0.2826, 0.1242, 0.8405], ["H", "2i", 0.0217, 0.3844, 0.2403], ["H", "2i", 0.1126, 0.1223, 0.6976], ["H", "2i", 0.2138, 0.0746, 0.3872], ["H", "2i", 0.2437, 0.2703, 0.3548], ["H", "2i", 0.224, 0.4714, 0.8382], ["H", "2i", 0.2478, 0.5165, 1.0012], ["H", "2i", 0.2711, 0.573, 0.5603], ["H", "2i", 0.2275, 0.7055, 0.1987], ["H", "2i", 0.4464, 0.145, 0.2459], ["H", "2i", 0.3962, 0.2796, 0.5138], ["H", "2i", 0.4569, 0.5768, 0.8433], ["H", "2i", 0.4796, 0.1365, 0.9685], ["Zn", "1a", 0, 0, 0], ["C", "2i", -0.0045, 0.713, 0.812], ["C", "2i", 0.1276, 0.1592, 0.2087], ["C", "2i", 0.1433, 0.701, 0.8919], ["C", "2i", 0.2357, 0.6003, 0.4625], ["C", "2i", 0.2655, 0.1644, 0.3057], ["C", "2i", 0.2622, 0.1629, 0.7149], ["C", "2i", 0.2736, 0.5571, 0.8928], ["C", "2i", 0.3698, 0.7402, 0.2273], ["C", "2i", 0.3925, 0.6979, 0.3573], ["C", "2i", 0.4197, 0.2504, 0.6138], ["C", "2i", 0.4647, 0.1712, 0.8674], ["O", "2i", 0.1344, 0.037, 0.1527], ["O", "2i", 0.1815, 0.802, 0.9617]], "relaxed_in": "r²SCAN+rVV10", "starting_structure": "a measured one from the Crystallography Open Database"}, "values": {"sites": {"N1": {"Vzz_1e21_V_per_m2": -10.4, "asymmetry": 0.06, "Vzz_axis": "at 40° to its shortest bond (to C)", "isotope": "14N", "quadrupole_coupling_size_MHz": 5.12, "highest_NQR_line_MHz": 3.92}, "N2": {"Vzz_1e21_V_per_m2": -8.14, "asymmetry": 0.3, "Vzz_axis": "at 59° to its shortest bond (to C)", "isotope": "14N", "quadrupole_coupling_size_MHz": 4.02, "highest_NQR_line_MHz": 3.32}, "H1": {"Vzz_1e21_V_per_m2": 2.88, "asymmetry": 0.13, "isotope": "2H", "quadrupole_coupling_size_MHz": 0.199, "highest_NQR_line_MHz": 0.156}, "H2": {"Vzz_1e21_V_per_m2": 2.77, "asymmetry": 0.06, "isotope": "2H", "quadrupole_coupling_size_MHz": 0.191, "highest_NQR_line_MHz": 0.146}, "H3": {"Vzz_1e21_V_per_m2": 2.81, "asymmetry": 0.03, "isotope": "2H", "quadrupole_coupling_size_MHz": 0.194, "highest_NQR_line_MHz": 0.147}, "H4": {"Vzz_1e21_V_per_m2": 2.84, "asymmetry": 0.04, "isotope": "2H", "quadrupole_coupling_size_MHz": 0.196, "highest_NQR_line_MHz": 0.149}, "H5": {"Vzz_1e21_V_per_m2": 2.81, "asymmetry": 0.03, "isotope": "2H", "quadrupole_coupling_size_MHz": 0.194, "highest_NQR_line_MHz": 0.147}, "H6": {"Vzz_1e21_V_per_m2": 2.79, "asymmetry": 0.02, "isotope": "2H", "quadrupole_coupling_size_MHz": 0.193, "highest_NQR_line_MHz": 0.146}, "H7": {"Vzz_1e21_V_per_m2": 2.66, "asymmetry": 0.06, "isotope": "2H", "quadrupole_coupling_size_MHz": 0.184, "highest_NQR_line_MHz": 0.14}, "H8": {"Vzz_1e21_V_per_m2": 2.87, "asymmetry": 0.02, "isotope": "2H", "quadrupole_coupling_size_MHz": 0.198, "highest_NQR_line_MHz": 0.15}, "H9": {"Vzz_1e21_V_per_m2": 2.72, "asymmetry": 0.02, "isotope": "2H", "quadrupole_coupling_size_MHz": 0.188, "highest_NQR_line_MHz": 0.142}, "H10": {"Vzz_1e21_V_per_m2": 2.9, "asymmetry": 0.07, "isotope": "2H", "quadrupole_coupling_size_MHz": 0.2, "highest_NQR_line_MHz": 0.154}, "H11": {"Vzz_1e21_V_per_m2": 2.79, "asymmetry": 0.02, "isotope": "2H", "quadrupole_coupling_size_MHz": 0.193, "highest_NQR_line_MHz": 0.146}, "H12": {"Vzz_1e21_V_per_m2": 2.81, "asymmetry": 0.04, "isotope": "2H", "quadrupole_coupling_size_MHz": 0.194, "highest_NQR_line_MHz": 0.148}, "Zn": {"Vzz_1e21_V_per_m2": -3.28, "asymmetry": 0.56, "isotope": "67Zn", "quadrupole_coupling_size_MHz": 9.67, "highest_NQR_line_MHz": 2.75}, "C1": {"Vzz_1e21_V_per_m2": 0.159, "asymmetry": 0.41}, "C2": {"Vzz_1e21_V_per_m2": 4.23, "asymmetry": 0.57}, "C3": {"Vzz_1e21_V_per_m2": 4.34, "asymmetry": 0.53}, "C4": {"Vzz_1e21_V_per_m2": 3.65, "asymmetry": 0.17}, "C5": {"Vzz_1e21_V_per_m2": 0.43, "asymmetry": 0.82}, "C6": {"Vzz_1e21_V_per_m2": 3.18, "asymmetry": 0.74}, "C7": {"Vzz_1e21_V_per_m2": 0.39, "asymmetry": 0.78}, "C8": {"Vzz_1e21_V_per_m2": 3.25, "asymmetry": 0.14}, "C9": {"Vzz_1e21_V_per_m2": 3.19, "asymmetry": 0.35}, "C10": {"Vzz_1e21_V_per_m2": 2.94, "asymmetry": 0.19}, "C11": {"Vzz_1e21_V_per_m2": 3.48, "asymmetry": 0.74}, "O1": {"Vzz_1e21_V_per_m2": -12.9, "asymmetry": 0.64, "isotope": "17O", "quadrupole_coupling_size_MHz": 7.99, "highest_NQR_line_MHz": 2.24}, "O2": {"Vzz_1e21_V_per_m2": -13.2, "asymmetry": 0.56, "isotope": "17O", "quadrupole_coupling_size_MHz": 8.14, "highest_NQR_line_MHz": 2.32}}}, "ground_state": {"method": "r²SCAN+rVV10", "program": "dft", "energy_above_hull_meV_per_atom": 210, "magnetic_order": "none"}, "notes_on_the_results": {"notes": ["By Löwdin's projections, N1's p orbital along the axis of Vzz holds 1.56 electrons, and the two across it 1.09 each on average; N2's p orbital along the axis of Vzz holds 1.60 electrons, and the two across it 1.17 each on average. These counts move charge from anions to cations, so they compare only between sites with like neighbours, and to about 0.03 electron. In our tests such counts followed large changes of a gradient, but not always those of about 10%.", "Where the asymmetry is near 1, Vzz's sign and axis say little.", "The remaining notes are on the crystal's structure and ground state.", "Its volume ends 6% smaller than in the measured structure from which it began. The calculation leaves out thermal and zero-point expansion."]}, "run_times": {"this_property": ["r²SCAN+rVV10 single point with electric field gradients (55 atoms, 72 k-points): 24 s on 16 vCPUs (AMD EPYC).", "r²SCAN+rVV10 single point (55 atoms, 72 k-points): 32 s on 16 vCPUs (AMD EPYC).", "Together these used 15 vCPU-minutes."]}}